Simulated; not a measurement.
{"formula": "K2PaTaO6", "space_group": "P4mm", "property": "Bader charges", "method": {"name": "r²SCAN, with Bader's analysis of the density", "program": "our DFT code", "known_error": "In our tests on over 100 crystals, our DFT code's and VASP's mean charges of an element differed by 0.01 e in the median, and by about 0.3 e at most, in perchlorates, where our DFT code's match a calculation with all the electrons."}, "notes": ["Sites are numbered by element in the order of the structure's list, and are given only where an element's atoms differ by 0.05 e or more.", "A Bader charge is not an oxidation state: in a salt it's usually smaller, and in an alloy it also counts how the atoms share the space.", "Our own script averages the atoms' charges, and gives any maximum of the density on a bond between two like atoms of a non-metal or metalloid to those atoms.", "The values leave out spin–orbit coupling.", "The remaining notes are on the crystal's structure and ground state.", "Few compounds of Pa have been made, so a missing competing phase is likelier than usual.", "Where empty 5f levels set the gap, that in r²SCAN can be far narrower than a hybrid functional's, and we haven't tested it against measurement.", "With spin–orbit coupling a gap in r²SCAN is usually too narrow, so it needn't be nearer the real one than the gap without."], "structure": {"cell": {"a": 5.869, "c": 4.303}, "sites": [["K", "2c", 0.5, 0, 0], ["Pa", "1a", 0, 0, 0.4802], ["Ta", "1b", 0.5, 0.5, 0.5333], ["O", "1a", 0, 0, 0.979], ["O", "1b", 0.5, 0.5, 0.9596], ["O", "4d", 0.2625, 0.2625, 0.4723]], "relaxed_in": "r²SCAN", "starting_structure": "a calculated one from the Alexandria database"}, "values": {"mean_charges_e": {"K": 0.85, "Pa": 2.97, "Ta": 2.97, "O": -1.27}, "charges_of_unlike_sites_e": {"O1": -1.26, "O2": -1.23, "O3": -1.29}, "mean_basin_volumes_Å3": {"K": 17.4, "Pa": 15.4, "Ta": 9.5, "O": 14.7}}, "ground_state": {"method": "r²SCAN", "program": "our DFT code", "energy_above_hull_meV_per_atom": 18, "magnetic_order": "none"}, "run_times": {"this_property": ["Our DFT code, r²SCAN single point with Bader charges (10 atoms, 250 k-points): 25 s on 4 vCPUs (Intel Xeon)."]}}